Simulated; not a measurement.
{"formula": "NaTaTeO6", "space_group": "P-31c", "property": "Bader charges", "method": {"name": "r²SCAN, with Bader's analysis of the density", "program": "our DFT code", "known_error": "In our tests on over 100 crystals, our DFT code's and VASP's mean charges of an element differed by 0.01 e in the median, and by about 0.3 e at most, in perchlorates, where our DFT code's match a calculation with all the electrons."}, "notes": ["A Bader charge is not an oxidation state: in a salt it's usually smaller, and in an alloy it also counts how the atoms share the space.", "Our own script averages the atoms' charges, and gives any maximum of the density on a bond between two like atoms of a non-metal or metalloid to those atoms.", "The values leave out spin–orbit coupling.", "The remaining notes are on the crystal's structure and ground state.", "In a wide-gap oxide of Ti, V, Nb, Ta, Mo or W, the gap in r²SCAN is typically 0 to 15% below the measured edge of absorption, by our tests."], "values": {"mean_charges_e": {"Na": 0.91, "Ta": 3.02, "Te": 3.44, "O": -1.23}, "mean_basin_volumes_Å3": {"Na": 9.0, "Ta": 9.2, "Te": 8.6, "O": 15.8}}, "structure": {"cell": {"a": 5.265, "c": 10.133}, "sites": [["Na", "2b", 0, 0, 0], ["Ta", "2c", "1/3", "2/3", 0.25], ["Te", "2d", "2/3", "1/3", 0.25], ["O", "12i", 0.0093, 0.3847, 0.6442]], "relaxed_in": "r²SCAN", "starting_structure": "a calculated one from the Alexandria database"}, "ground_state": {"method": "r²SCAN", "program": "our DFT code", "energy_above_hull_meV_per_atom": 34, "magnetic_order": "none"}, "notes_on_the_results": {"notes": ["The remaining notes are on the crystal's structure and ground state.", "The crystal lies 34 meV per atom above another structure of this formula, one from our own calculations in space group P2_1."]}, "run_times": {"this_property": ["Our DFT code, r²SCAN single point with Bader charges (18 atoms, 196 k-points): 27 s on 4 vCPUs (Intel Xeon)."]}}